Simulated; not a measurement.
{"formula": "InSe", "space_group": "R3m", "property": "lattice thermal conductivity", "of": {"temperature_K": 300}, "method": {"name": "the phonons' Boltzmann equation with three-phonon, four-phonon and isotope scattering, and wave-like tunnelling between branches, on forces from r²SCAN+rVV10", "program": "The DFT code, phono3py 4.13 and FourPhonon 1.3, with our own scripts for the force constants", "known_error": "In our test of r²SCAN+rVV10 near 300 K on 14 crystals of layers or chains, and none of molecules, it was typically a factor of 1.4 from the measured value, and mostly too high."}, "notes": ["The conductivity is a mean over directions, for the perfect lattice as it is at 0 K, whether or not that survives to this temperature.", "The force constants were fitted to the forces in 150 randomly displaced supercells, with Born charges found by perturbation theory with r²SCAN.", "Across weak bonds the value is the least sure: in three layered crystals, other random supercells moved it by 11 to 24%, and the ratio of the best direction to the worst by up to 37%.", "The strongest bonds set the cubic forces' share, which says little of a loosely held atom.", "The carriers' medians are weighted by the heat that each mode carries, and that of the free path needn't be the product of the other two. These medians follow whichever modes still carry the heat, so more scattering can raise them.", "The carriers' speed along a direction is only its part that way, and the figures that name no direction are of the mean.", "Branches are counted from the lowest at each wavevector.", "The phonons' mesh has 3,969 wavevectors, and a listed mode's share of the heat is that of all its equivalent wavevectors together. The modes nearest Γ also stand for the longer waves that the mesh misses, so their shares, and those of the lowest frequencies, depend on the mesh.", "The grains' walls are taken to scatter every phonon.", "Wavevectors q are in the reciprocal axes of the conventional cell."], "caution": "The crystal's structure or ground state is in some doubt; see the notes after the results.", "values": {"conductivity_W_per_m_K": 8.2, "conductivity_by_axis_W_per_m_K": {"a": 12, "b": 12, "c": 1.6}, "isotopically_pure_conductivity_W_per_m_K": 8.3, "conductivity_in_100_nm_grains_W_per_m_K": 4.3, "lattice_thermal_diffusivity_mm2_per_s": 6.1, "isochoric_heat_capacity_MJ_per_m3_K": 1.35, "heat_carriers": {"median_free_path_nm": 79, "median_speed_km_per_s": 1.6, "median_lifetime_ps": 44, "percent_of_heat_capacity_that_carries_half_the_heat": 2.6}, "heat_carriers_along_the_best_direction": {"median_speed_km_per_s": 1.3, "median_lifetime_ps": 42, "percent_of_heat_capacity_that_carries_half_the_heat": 1.8}, "heat_carriers_along_the_worst_direction": {"median_speed_km_per_s": 0.9, "median_lifetime_ps": 71, "percent_of_heat_capacity_that_carries_half_the_heat": 0.25}, "frequency_below_which_heat_is_carried_cm-1": {"50%": 41, "90%": 75}, "percent_of_heat_by_frequency_cm-1": {"0 to 10": 5, "10 to 20": 16, "20 to 30": 11, "30 to 40": 15, "40 to 50": 18, "50 to 60": 10, "60 to 70": 8, "70 to 80": 9, "80 to 90": 4, "over 90": 3}, "percent_of_heat_by_branch": {"1": 14, "2": 31, "3": 28, "4": 13, "5": 11, "6": 0, "7 to 12": 2}, "modes_that_carry_the_most_heat": [{"branch": 3, "at": "q = (1/21, 0, 0)", "equivalent_wavevectors": 6, "frequency_cm-1": 17, "speed_km_per_s": 3.6, "lifetime_ps": 240, "percent_of_heat": 4.2}, {"branch": 2, "at": "q = (1/21, 0, 0)", "equivalent_wavevectors": 6, "frequency_cm-1": 9, "speed_km_per_s": 1.9, "lifetime_ps": 800, "percent_of_heat": 3.8}, {"branch": 3, "at": "q = (0, 1/21, 1/3)", "equivalent_wavevectors": 6, "frequency_cm-1": 18, "speed_km_per_s": 3.1, "lifetime_ps": 160, "percent_of_heat": 1.8}, {"branch": 3, "at": "q = (1/21, 1/21, 1/3)", "equivalent_wavevectors": 12, "frequency_cm-1": 29, "speed_km_per_s": 3.1, "lifetime_ps": 92, "percent_of_heat": 1.6}, {"branch": 3, "at": "q = (1/21, 1/21, 0)", "equivalent_wavevectors": 6, "frequency_cm-1": 28, "speed_km_per_s": 3.2, "lifetime_ps": 150, "percent_of_heat": 1.6}, {"branch": 3, "at": "q = (2/21, 1/21, 0)", "equivalent_wavevectors": 12, "frequency_cm-1": 41, "speed_km_per_s": 2.9, "lifetime_ps": 86, "percent_of_heat": 1.2}, {"branch": 3, "at": "q = (1/21, 0, 1/3)", "equivalent_wavevectors": 6, "frequency_cm-1": 19, "speed_km_per_s": 3.3, "lifetime_ps": 92, "percent_of_heat": 1.1}, {"branch": 3, "at": "q = (1/21, 2/21, 1/3)", "equivalent_wavevectors": 12, "frequency_cm-1": 41, "speed_km_per_s": 2.8, "lifetime_ps": 72, "percent_of_heat": 0.9}], "heat_capacity_weighted_anharmonic_linewidth_percent_of_frequency": 0.9, "cubic_forces_at_classical_thermal_displacements_percent_of_harmonic": 19, "four_phonon_percent_of_heat_carrying_phonons_scattering": 15, "tunnelling_percent_of_conductivity": 0}, "measured": ["Measured: thermal conductivity 8.5 W/(m K) (in the basal plane, 295 K, beam-offset time-domain thermoreflectance).", "Measured: thermal conductivity 8.5 W/(m K) (γ, in the basal plane).", "Measured: thermal conductivity 0.76 W/(m K) (along c, 295 K, time-domain thermoreflectance).", "Measured: thermal conductivity 10.42 W/(m K) (γ, in the basal plane).", "Measured: thermal conductivity 0.76 W/(m K) (γ, along c)."], "structure": {"cell": {"a": 4.019, "c": 25.252}, "sites": [["In", "3a", 0, 0, 0], ["In", "3a", 0, 0, 0.1103], ["Se", "3a", 0, 0, 0.2832], ["Se", "3a", 0, 0, 0.4938]], "relaxed_in": "r²SCAN+rVV10", "starting_structure": "a calculated one from the Materials Project"}, "ground_state": {"method": "r²SCAN+rVV10", "program": "dft", "energy_above_hull_meV_per_atom": 0, "magnetic_order": "none"}, "notes_on_the_results": {"notes": ["The conductivity would be 21% higher without four-phonon scattering, and 10% lower in the relaxation-time approximation.", "Our own correction for the longest sound waves, which phono3py's mesh samples poorly, gives 7% of the conductivity.", "A separate calculation of its harmonic spectrum, by frozen waves, found no imaginary mode at its own wavevectors.", "The remaining notes are on the crystal's structure and ground state.", "At its size, the gap in r²SCAN+rVV10 is typically 20 to 40% too narrow, by our tests, and can be under half the real one."]}, "run_times": {"this_property": ["Drawing of randomly displaced supercells: 1 s on 4 vCPUs (AMD EPYC).", "r²SCAN+rVV10 single point, 64 runs: from 19 s (24 atoms, 12 k-points) to 77 s (32 atoms, 24 k-points) on 16 vCPUs, summing to 39 min.", "r²SCAN+rVV10 single point, 90 runs: from 18 s (16 atoms, 12 k-points) to 86 s (32 atoms, 4 k-points) on 4 vCPUs, summing to 56 min.", "r²SCAN DFPT permittivity and Born charges with their ground state (4 atoms, 242 k-points, 2,304-point k-mesh for the field's response in a reduced basis): 5.3 min on 16 vCPUs (AMD EPYC).", "phono3py and FourPhonon, phonon Boltzmann transport with three-phonon scattering and randomly sampled four-phonon processes, after a fit of force constants to given forces (4 atoms, 3,969 three-phonon q-points): 3.9 min on 16 vCPUs (AMD EPYC).", "Together these used 16 vCPU-hours."]}}